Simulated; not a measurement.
{"formula": "Y8GeP3Se4", "space_group": "R-3m", "property": "relaxed structure and formation energy", "method": {"name": "r²SCAN", "program": "dft", "known_error": "On compounds other than oxides and halides in our tests, it missed measured formation enthalpies by 0.06 eV per atom and volumes by 1.6% on average. Its competing phases and elements may have used any of our builds. Put on one zero, their energies agreed within 0.13 meV per atom in nine of ten, but about one magnetic run in fifty ended in another state."}, "notes": ["A learned potential took the relaxation's first steps, and DFT finished it. No distortion of lower symmetry was looked for, except any that an order of spins or orbitals brings, so the crystal may be unstable against one.", "The hull is built from a list of measured and predicted phases of these elements, in the same method. Most of those were relaxed by a learned potential and then loosely by DFT, which in a few left the potential's cell as it was.", "In our tests the cohesive energies of 22 transition metals missed by 0.4 eV per atom on average, and a compound carries its elements' errors in proportion.", "The states at the Fermi level are averaged over about 0.1 eV.", "A label such as Y1 counts that element's sites, in the structure's order.", "The formation energy is relative to hcp Y (ferromagnetic in r²SCAN, unlike the real metal; the moments lower that metal by about 40 meV per Y atom), diamond Ge, black P (measured enthalpies usually start from red P or else from white P, which lies higher) and trigonal Se.", "Our list of phases has no other structure of this formula, so none was compared."], "structure": {"cell": {"a": 8.108, "c": 20.09}, "sites": [["Y", "6c", 0, 0, 0.257], ["Y", "18h", 0.166, 0.834, 0.5893], ["Ge", "3a", 0, 0, 0], ["P", "9e", 0.5, 0, 0], ["Se", "3b", 0, 0, 0.5], ["Se", "9d", 0.5, 0, 0.5]], "relaxed_in": "r²SCAN", "before_relaxation": {"source": "a calculated one from the Alexandria database", "space_group": "R-3m", "cell": {"a": 8.12, "c": 20.164}, "sites": [["Y", "6c", 0, 0, 0.2573], ["Y", "18h", 0.1656, 0.8344, 0.5895], ["Ge", "3a", 0, 0, 0], ["P", "9e", 0.5, 0, 0], ["Se", "3b", 0, 0, 0.5], ["Se", "9d", 0.5, 0, 0.5]]}}, "values": {"formation_energy_eV_per_atom": -1.949, "energy_above_hull_meV_per_atom": 0, "cohesive_energy_eV_per_atom": 5.52, "band_gap_eV": 0.0, "states_at_fermi_level_per_eV_per_atom": 0.31, "unenhanced_sommerfeld_coefficient_mJ_per_K2_per_mol_of_atoms": 0.73, "density_g_per_cm3": 5.19, "volume_Å3_per_atom": 23.83, "magnetic_order": "none", "dimensions_of_bonding": 3, "is_polar": false, "nearest_neighbours_Å": {"Y–P": 2.8, "Y–Ge": 2.82, "Y–Se": 2.94}, "neighbours": {"Y1": "3 P at 2.80 Å and 3 Se at 2.96 Å [YP₃Se₃ octahedron, angles 86 to 93°]", "Y2": "2 P at 2.81 Å, 1 Ge at 2.82 Å and 3 Se (1 at 2.94 and 2 at 2.95 Å)", "Ge": "6 Y at 2.82 Å [octahedron]", "P": "6 Y (2 at 2.80 and 4 at 2.81 Å)", "Se1": "6 Y at 2.94 Å", "Se2": "6 Y (4 at 2.95 and 2 at 2.96 Å)"}, "shortest_distances_of_other_pairs_Å": {"Y–Y": 3.87}, "lowest_mixture_of_other_formulas": [{"formula": "Y2PSe", "space_group": "R-3m", "share_of_atoms": 0.5, "formation_energy_eV_per_atom": -2.048, "structure_is_by_analogy": true}, {"formula": "Y4GePSe2", "space_group": "P2/m", "share_of_atoms": 0.5, "formation_energy_eV_per_atom": -1.849, "structure_is_from": "Alexandria"}], "energy_above_that_mixture_meV_per_atom": -1}, "notes_on_the_results": {"notes": ["Through its 3 P and 3 Se, Y1 shares edges with 12 Y, and corners with 6 Y (Y–P/Se–Y 180°). Through its 2 P and 3 Se, Y2 shares edges with 8 Y, and corners with 9 Y (Y–P/Se–Y 87 to 180°). That count leaves out Ge.", "No lower state came from starting with parallel spins."]}, "run_times": {"relaxation_and_ground_state": ["The learned potential PET-MAD, first guess at the structure, which DFT may not use (16 atoms): 8 s on 4 vCPUs (AMD EPYC).", "r²SCAN single point, 2 runs (16 atoms): 14 s (108 k-points, light settings) and 18 s (3×3×3 k-mesh, spin-polarised) on 4 vCPUs (AMD EPYC).", "r²SCAN single point, 3 runs (16 atoms): from 7 s (108 k-points, spin-polarised, light settings) to 19 s (8×8×8 k-mesh) on 16 vCPUs (AMD EPYC), summing to 33 s.", "r²SCAN relaxation (16 atoms, 5×5×5 k-mesh, 4 steps): 11 s on 16 vCPUs (AMD EPYC).", "r²SCAN single point with band energies (16 atoms, 5×5×5 k-mesh, bands at 65 k-points): 15 s on 16 vCPUs (AMD EPYC).", "Together these used 18 vCPU-minutes."]}}